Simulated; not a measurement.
{"formula": "Li2Pd3B", "space_group": "P4_332", "property": "sound speeds, the Debye temperature, and rough estimates of the thermal conductivity", "method": {"name": "Christoffel's equation for sound, starting from the crystal as relaxed in r²SCAN", "program": "VASP 6.6.1", "run_in": "r²SCAN", "by_quantity": ["Debye temperature, longitudinal speed of sound, transverse speed of sound: r²SCAN, from the elastic constants"], "in_general": "The elastic constants, from strained cells in the ground state's own method, give the speeds and the Debye temperature. Cahill's model gives the conductivity of a glass, and Slack's formula a rough one for the crystal, with no scattering calculated and the anharmonicity guessed from Poisson's ratio. In our test on 51 measured crystals, with r²SCAN's elastic constants, Slack's was typically off by a factor of 2.6, either way. The ground state's own program gives the stresses. Our own scripts fit the elastic constants to them, and apply the published formulas."}, "caution": "Some of these results are doubtful; see the notes after them.", "values": {"longitudinal_sound_speed_of_a_polycrystal_in_km/s": 4.82, "shear_sound_speed_of_a_polycrystal_in_km/s": 2.08, "Debye_mean_of_the_sound_speeds_in_km/s": 2.32, "highest_sound_speed_in_any_direction_in_km/s": 5.12, "lowest_sound_speed_in_any_direction_in_km/s": 1.52, "acoustic_impedance_of_a_polycrystal_in_MRayl": 35.4, "Debye_temperature_from_the_elastic_constants_in_K": 294, "least_lattice_thermal_conductivity_at_300_K_by_Cahill's_model_in_W/(m_K)": 0.82, "lattice_thermal_conductivity_at_300_K_by_Slack's_formula_in_W/(m_K)": null}, "structure": {"cell": {"a": 6.773}, "sites": [["Li", "8c", 0.4448, 0.4448, 0.4448], ["Pd", "12d", 0.125, 0.6943, 0.5557], ["B", "4a", 0.125, 0.125, 0.125]], "relaxed_in": "r²SCAN", "starting_structure": "a measured one from the Crystallography Open Database"}, "notes_on_the_results": {"notes": ["Sound, from the elastic constants by VASP's r²SCAN: in a polycrystal 4.82 km/s lengthwise and 2.08 in shear, from a bulk modulus of 128 GPa, a shear modulus of 31.9 GPa and a density of 7.35 g/cm³. Its acoustic impedance is 35.4 MRayl.", "The three waves' speeds in km/s are 4.53, 2.57 and 2.57 along a. Over all directions they range from 1.52 to 5.12.", "Debye temperature: 294 K, from a mean speed of 2.32 km/s, which is over the single crystal's directions and weights the slowest waves most.", "Cahill's model gives 0.82 W/(m K) at 300 K for the conductivity that its lattice would have as a glass, which is roughly the least that it could have.", "In r²SCAN it is a metal, whose electrons carry and scatter heat, so Slack's estimate is left out.", "A strain moves atoms by up to 0.11 Å, so a constant may depend on the strain's size."]}, "run_times": {"this_calculation": ["The learned potential PET-OMat, finite-difference Hessian to precondition DFT's relaxation, 3 runs (24 atoms): 8 to 10 s each on 4 vCPUs, summing to 27 s.", "VASP, r²SCAN relaxation in a fixed cell for the elastic constants, 2 runs (24 atoms, 9×9×9 k-mesh): 1.9 h (10 steps) and 2.4 h (11 steps) on 32 vCPUs (Intel Xeon).", "VASP, r²SCAN relaxation in a fixed cell for the elastic constants (24 atoms, 9×9×9 k-mesh, 3 steps): 22 min on 16 vCPUs (AMD EPYC).", "VASP, r²SCAN single point for the elastic constants (24 atoms, 9×9×9 k-mesh): 8.4 min on 16 vCPUs (AMD EPYC).", "Together these used 148 vCPU-hours."]}}